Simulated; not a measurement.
{"material": "ScIn₃ on 6H-SiC(000-1)", "family": "contacts to silicon carbide", "design": {"semiconductor": "6H-SiC", "face": "(000-1)", "contact": "ScIn3"}, "name": "ScIn₃ on 6H-SiC(000-1)", "semiconductor": "6H-SiC", "semiconductor_face": "(000-1)", "contact": "ScIn3", "contact_structure": "relaxed from COD 1539387", "contact_space_group": "Pm-3m", "spin": "none, so any magnetic order is left out", "terminating_element": null, "segregated_element": null, "method": "Periodic cells of alternating semiconductor and contact, each with two interfaces and its own orientation of the contact, which takes the strain. The learned potential PET-MAD chose each cell's endings and arrangement. Our DFT code then relaxed all but the semiconductor's middle in r²SCAN (PAW, 480 eV). A barrier joins r²SCAN's Fermi level to the bulk's HSE06 band edges through the electrostatic potential in that middle, with spin–orbit coupling in the valence edge. It is the named face's, and the interface energy is the mean of that face's and the opposite one's. The interface energy is against the bulk semiconductor and the strained contact, whose strain energy is the learned potential's, at the chemical potentials given, which are in the middle of any range that is left free, and against the pure element for any added atoms. That with no reservoir has each cell at the potentials that favour it least, of those that the two crystals allow. A relaxation has settled once its forces are under 0.12 eV/Å and the next step promises under 0.03 eV, or once they are under 0.35 eV/Å and two steps have gained under 0.03 eV.", "check_against_measurements": {"summary": "This method failed its comparison with measurements on such contacts. Against 8 published barriers of cleanly laid or reacted contacts on bare 6H-SiC, it was 0.39 eV off (root mean square), and 0.18 eV too high on average. Seven more, on oxygen-covered 3C-SiC, were 0.71 eV too low. Over all 15, the difference between two contacts was 0.51 eV off, which is worse than the 0.41 eV of predicting none, and had the right sign in only 12 of 23 pairs that differ by 0.2 eV or more. Most compounds, and interface energies, are unchecked. The calculated gaps are 0.11 to 0.14 eV under the measured ones in Hara's thesis (Kyoto University). So these values are this method's, and aren't known to be a real contact's.", "properties": {}}, "notes": ["with one cell, the barrier is that of the arrangement found, and another search could give a different one", "on this polar face the barrier is rough, as the potential's slope in the semiconductor's middle is followed in a straight line to the face", "every interface is clean and at 0 K; the search lets the outer 3 to 4 Å of each crystal mix, which for a reactive metal can take up most or all of the contact, as that may be only 11 Å thick", "the search is short and can miss the lowest arrangement, and the barriers have no image lowering or band bending", "the k-mesh is shifted to leave out the zone's centre, so states at a band's very edge aren't sampled; a negative barrier means that the Fermi level lies in the band, and its size is rough", "VASP supplied the band edges' small steps from the k-mesh to the true extrema, and the spin–orbit shift", "the search could add or remove outer atoms, so the element that meets the contact needn't be the one that usually ends this face"], "electron_barrier_eV": 1.13, "hole_barrier_eV": 1.78, "hse06_band_gap_eV": 2.91, "interface_energy_J_per_m2": 1.15, "interface_energy_with_no_reservoir_J_per_m2": 1.74, "values_are": "means over the cells", "cells_without_a_result": 0, "barrier_standard_error_eV": 0.27, "barrier_standard_error_is": "from the 0.27 eV by which such a contact's cells usually scatter", "chemical_potentials_against_the_elements_eV": {"Si": -0.36, "C": -0.36, "Sc": -0.81, "In": -0.27}, "cells": [{"contact_face": "(111)", "contact_strains_percent": [-3.1, -3.1], "area_angstrom2": 32.8, "formula": "C36In15Sc8Si36", "electron_barrier_eV": 1.13, "hole_barrier_eV": 1.78, "interface_energy_J_per_m2": 1.15, "rough_electron_barrier_at_the_opposite_face_eV": 0.76, "k_mesh": [6, 6, 1], "largest_force_eV_per_angstrom": 0.09, "relaxation_settled": true, "thickest_mixed_layer_angstrom": 0.0, "contact_atoms": 23, "contact_atoms_over_3.6_angstrom_from_the_semiconductors": 16, "structure_from_the_learned_potential": {"lattice_angstrom": [[6.153, 0.0, 0.0], [3.077, 5.329, 0.0], [-3.092, -1.706, 38.363]], "species": ["In", "Sc", "In", "In", "In", "In", "Sc", "Sc", "Si", "Si", "Si", "Si", "C", "C", "C", "C", "Si", "Si", "Si", "Si", "C", "C", "C", "C", "Si", "Si", "Si", "Si", "C", "C", "C", "C", "Si", "Si", "Si", "Si", "C", "C", "C", "C", "Si", "Si", "Si", "Si", "C", "C", "C", "C", "Si", "Si", "Si", "Si", "C", "C", "C", "C", "Si", "Si", "Si", "Si", "C", "C", "C", "C", "Si", "Si", "Si", "Si", "C", "C", "C", "C", "Si", "Si", "Si", "Si", "C", "C", "C", "C", "Sc", "Sc", "In", "In", "In", "Sc", "In", "In", "Sc", "In", "In", "In", "Sc", "In", "In"], "cartesian_positions_angstrom": [[6.164, 1.744, -15.498], [7.691, 4.408, -15.56], [4.584, 4.389, -15.323], [3.069, 1.773, -15.35], [6.199, 3.514, -12.841], [4.647, 0.833, -12.846], [1.541, 0.876, -12.686], [3.068, 3.549, -12.528], [4.645, 4.435, -10.404], [3.097, 1.753, -10.403], [6.139, 1.79, -10.374], [7.675, 4.456, -10.365], [3.082, 3.551, -9.823], [1.537, 0.891, -9.817], [6.153, 3.556, -9.725], [4.617, 0.895, -9.725], [3.079, 3.553, -7.885], [1.538, 0.89, -7.878], [6.152, 3.555, -7.845], [4.615, 0.892, -7.845], [1.545, 2.664, -7.264], [3.082, 5.326, -7.264], [3.072, 0.005, -7.251], [4.61, 2.67, -7.248], [0.004, -0.001, -5.351], [1.543, 2.664, -5.351], [6.151, 5.332, -5.347], [4.613, 2.668, -5.346], [4.617, 0.888, -4.726], [6.155, 3.553, -4.726], [1.538, 0.89, -4.723], [3.076, 3.554, -4.722], [4.615, 0.888, -2.831], [6.153, 3.553, -2.831], [1.538, 0.888, -2.831], [3.077, 3.553, -2.831], [3.077, 1.776, -2.204], [4.615, 4.441, -2.204], [6.153, 1.776, -2.204], [7.692, 4.441, -2.204], [3.077, 1.776, -0.317], [4.615, 4.441, -0.317], [6.153, 1.776, -0.317], [7.692, 4.441, -0.317], [0.0, 0.0, 0.307], [1.538, 2.664, 0.307], [6.153, 5.329, 0.307], [4.615, 2.664, 0.307], [0.0, 0.0, 2.2], [1.538, 2.664, 2.2], [6.153, 5.329, 2.2], [4.615, 2.664, 2.2], [3.077, 1.776, 2.831], [4.615, 4.441, 2.831], [6.153, 1.776, 2.831], [7.692, 4.441, 2.831], [3.077, 1.774, 4.715], [4.616, 4.438, 4.72], [6.153, 1.775, 4.72], [7.69, 4.438, 4.718], [4.614, 0.885, 5.346], [6.154, 3.551, 5.354], [1.539, 0.886, 5.347], [3.075, 3.549, 5.346], [4.606, 0.886, 7.229], [3.074, 3.54, 7.228], [1.545, 0.889, 7.231], [6.154, 3.549, 7.242], [0.0, -0.004, 7.842], [4.607, 2.656, 7.854], [3.075, 0.004, 7.868], [1.544, 2.656, 7.869], [0.001, -0.004, 9.711], [4.632, 2.67, 9.747], [6.154, 5.305, 9.778], [7.675, 2.67, 9.778], [6.155, 3.549, 10.308], [3.078, 3.561, 10.45], [4.627, 0.878, 10.45], [1.532, 0.88, 10.475], [3.124, 1.801, 11.944], [0.03, 0.018, 12.288], [5.841, 3.366, 12.504], [1.672, 2.712, 14.599], [3.187, 0.082, 14.605], [4.672, 2.69, 15.041], [9.297, 5.361, 15.203], [4.663, 4.444, 17.627], [7.696, 4.436, 17.614], [3.068, 1.767, 17.548], [6.186, 1.816, 17.618], [4.645, 0.911, 20.226], [1.561, 0.9, 20.246], [6.209, 3.569, 20.306], [3.095, 3.571, 20.242]]}, "structure_relaxed_in_r2scan": {"lattice_angstrom": [[6.153, 0.0, 0.0], [3.077, 5.329, 0.0], [-3.066, -1.767, 38.353]], "species": ["In", "Sc", "In", "In", "In", "In", "Sc", "Sc", "Si", "Si", "Si", "Si", "C", "C", "C", "C", "Si", "Si", "Si", "Si", "C", "C", "C", "C", "Si", "Si", "Si", "Si", "C", "C", "C", "C", "Si", "Si", "Si", "Si", "C", "C", "C", "C", "Si", "Si", "Si", "Si", "C", "C", "C", "C", "Si", "Si", "Si", "Si", "C", "C", "C", "C", "Si", "Si", "Si", "Si", "C", "C", "C", "C", "Si", "Si", "Si", "Si", "C", "C", "C", "C", "Si", "Si", "Si", "Si", "C", "C", "C", "C", "Sc", "Sc", "In", "In", "In", "Sc", "In", "In", "Sc", "In", "In", "In", "Sc", "In", "In"], "cartesian_positions_angstrom": [[6.126, 1.787, -15.499], [7.647, 4.454, -15.535], [4.544, 4.425, -15.31], [3.027, 1.812, -15.333], [6.239, 3.512, -12.894], [4.682, 0.834, -12.911], [1.532, 0.884, -12.731], [3.048, 3.565, -12.487], [4.649, 4.444, -10.407], [3.091, 1.739, -10.406], [6.137, 1.783, -10.384], [7.68, 4.444, -10.387], [3.093, 3.539, -9.817], [1.536, 0.887, -9.785], [6.153, 3.55, -9.722], [4.617, 0.884, -9.722], [3.084, 3.546, -7.893], [1.539, 0.886, -7.87], [6.15, 3.55, -7.853], [4.613, 0.888, -7.853], [1.545, 2.662, -7.258], [3.08, 5.32, -7.258], [3.073, -0.0, -7.24], [4.612, 2.664, -7.238], [0.002, -0.005, -5.354], [1.542, 2.663, -5.354], [6.152, 5.329, -5.347], [4.613, 2.664, -5.347], [4.617, 0.886, -4.723], [6.155, 3.551, -4.723], [1.538, 0.887, -4.722], [3.077, 3.552, -4.719], [4.615, 0.888, -2.831], [6.153, 3.553, -2.831], [1.538, 0.888, -2.831], [3.077, 3.553, -2.831], [3.077, 1.776, -2.204], [4.615, 4.441, -2.204], [6.153, 1.776, -2.204], [7.692, 4.441, -2.204], [3.077, 1.776, -0.317], [4.615, 4.441, -0.317], [6.153, 1.776, -0.317], [7.692, 4.441, -0.317], [0.0, 0.0, 0.307], [1.538, 2.664, 0.307], [6.153, 5.329, 0.307], [4.615, 2.664, 0.307], [0.0, 0.0, 2.2], [1.538, 2.664, 2.2], [6.153, 5.329, 2.2], [4.615, 2.664, 2.2], [3.077, 1.776, 2.831], [4.615, 4.441, 2.831], [6.153, 1.776, 2.831], [7.692, 4.441, 2.831], [3.076, 1.776, 4.718], [4.616, 4.44, 4.721], [6.154, 1.777, 4.721], [7.691, 4.44, 4.719], [4.615, 0.887, 5.344], [6.154, 3.553, 5.352], [1.539, 0.888, 5.345], [3.076, 3.553, 5.344], [4.608, 0.889, 7.231], [3.074, 3.546, 7.231], [1.546, 0.893, 7.234], [6.155, 3.553, 7.245], [0.002, 0.001, 7.844], [4.607, 2.66, 7.85], [3.076, 0.007, 7.867], [1.544, 2.66, 7.866], [0.004, 0.002, 9.714], [4.638, 2.678, 9.742], [6.155, 5.304, 9.777], [7.672, 2.678, 9.777], [6.153, 3.552, 10.317], [3.079, 3.565, 10.443], [4.627, 0.884, 10.443], [1.535, 0.886, 10.47], [3.134, 1.81, 11.916], [0.012, 0.009, 12.296], [5.842, 3.371, 12.5], [1.732, 2.773, 14.571], [3.276, 0.108, 14.569], [4.727, 2.73, 15.071], [9.375, 5.405, 15.201], [4.617, 4.428, 17.673], [7.653, 4.419, 17.559], [3.023, 1.748, 17.533], [6.139, 1.794, 17.659], [4.614, 0.906, 20.227], [1.524, 0.892, 20.32], [6.188, 3.564, 20.306], [3.079, 3.553, 20.243]]}}], "notes_on_the_results": {"notes": ["the search could add or remove atoms at the chemical potentials given, as if from a reservoir, and the interface energy includes what that gained; had the two crystals been their only source, with pure elements left over, the same cells would give 1.74 J/m², or less if those elements reacted in turn"]}, "run_times": ["structure search with the learned potential PET-MAD (95 atoms): 515 s on 16 vCPUs (AMD EPYC).", "r²SCAN relaxation in our DFT code (95 atoms): 169 s on 16 vCPUs (Intel Xeon).", "r²SCAN single point in our DFT code (95 atoms): 291 s on 16 vCPUs (Intel Xeon)."]}